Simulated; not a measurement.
{"formula": "C8H13NO6", "space_group": "P2_1", "property": "refractive index and optical absorption", "method": {"name": "r²SCAN+rVV10 by independent particles, moved to HSE06's gap, without excitons, local fields, phonons or spin–orbit coupling", "program": "dft", "known_error": "In our tests on three crystals of molecules or rare-gas atoms the refractive index was 6 to 9% too high, partly because their relaxed cells are denser than the measured ones."}, "notes": ["The onsets rest on HSE06's gap, which is too narrow in such crystals, and leave out excitons, which lower a real edge and so take back much of that error, or reverse it. In our two tests, that gap lay 0.3 and 0.4 eV above the measured edge of absorption.", "Coordinates of k are in the reciprocal axes of the conventional cell.", "The remaining notes are on the crystal's structure and ground state.", "In a crystal of molecules, the gap in r²SCAN+rVV10 was typically 35 to 45% narrower than by G₀W₀ in our tests."], "values": {"refractive_index_at_long_wavelengths": 1.63, "electronic_permittivity": 2.65, "refractive_index_at_589_nm": 1.64, "refractive_index_at_589_nm_by_polarisation": {"at 15° from c": 1.61, "at 21° from a": 1.65, "along b": 1.68}, "birefringence_at_long_wavelengths": 0.06, "birefringence_at_589_nm": 0.067, "abbe_number": 55, "onset_of_direct_absorption_at_1_per_μm_eV": 4.42, "onset_above_band_gap_eV": 0.08, "onset_of_direct_absorption_at_10_per_μm_eV": 6.23, "direct_absorption_at_589_nm_per_μm": 0, "efficiency_of_an_ideal_solar_cell_0.5_μm_thick_by_direct_absorption_percent": 0.0}, "structure": {"cell": {"a": 6.68, "b": 5.399, "c": 12.099, "beta": 96.12}, "sites": [["C", "2a", 0.0856, 0.0095, 0.271], ["C", "2a", 0.1484, 0.5, 0.744], ["C", "2a", 0.153, 0.7394, 0.2599], ["C", "2a", 0.1481, 0.4426, 0.955], ["C", "2a", 0.1882, 0.2228, 0.7259], ["C", "2a", 0.2197, 0.5949, 0.8622], ["C", "2a", 0.2729, 0.6783, 0.3742], ["C", "2a", 0.3258, 0.9344, 0.4186], ["H", "2a", -0.0162, 0.4434, 0.9476], ["H", "2a", 0.128, 0.3889, 0.4213], ["H", "2a", 0.1485, 0.1359, 0.2132], ["H", "2a", 0.1859, 0.6041, 0.5925], ["H", "2a", 0.1742, 0.7884, 0.865], ["H", "2a", 0.1928, 0.1922, 0.6366], ["H", "2a", 0.2003, 0.2519, 0.9528], ["H", "2a", 0.2031, 0.522, 0.0352], ["H", "2a", 0.248, 0.7118, 0.1932], ["H", "2a", 0.3258, 0.1516, 0.7716], ["H", "2a", 0.3468, 0.9404, 0.5092], ["H", "2a", 0.4059, 0.5662, 0.3629], ["H", "2a", 0.4586, 0.0086, 0.384], ["O", "2a", 0.0229, 0.0932, 0.764], ["O", "2a", 0.1515, 0.0819, 0.3825], ["O", "2a", 0.1506, 0.5602, 0.4468], ["O", "2a", 0.2377, 0.6504, 0.6688], ["O", "2a", 0.4579, 0.9263, 0.0857], ["O", "2a", 0.4738, 0.2925, 0.1583], ["N", "2a", 0.4477, 0.6061, 0.8744]], "relaxed_in": "r²SCAN+rVV10", "starting_structure": "a measured one from the Crystallography Open Database"}, "ground_state": {"method": "r²SCAN+rVV10", "program": "dft", "energy_above_hull_meV_per_atom": 340, "magnetic_order": "none"}, "notes_on_the_results": {"notes": ["Every transition is moved up by 1.38 eV, which makes the least direct gap 4.42 eV, as in HSE06. The band gap in HSE06 is 4.34 eV, and without phonons nothing is absorbed between the two.", "The transition across r²SCAN+rVV10's least direct gap, at a point near k = (0.33, 0.23, −0.42), is weak: its Kane energy 2|p|²/m is 0.03 eV, as a mean over polarisations. That is summed over the 2 transitions within about 0.03 eV of the lowest. No transition at that point up to 3.0 eV higher has a mean Kane energy of 1 eV.", "Up to 11 eV, the mean ε₂, smoothed by 0.1 eV, has peaks of 2.0 at 6.4 eV, 0.49 at 7.8 eV and 0.91 at 8.8 eV.", "The remaining notes are on the crystal's structure and ground state.", "Its volume ends 8% smaller than in the measured structure from which it began. The calculation leaves out thermal and zero-point expansion."]}, "run_times": {"this_property": ["HSE06 single point with band energies (56 atoms, 30 k-points, bands at 7 k-points): 49 s on 16 vCPUs (AMD EPYC).", "r²SCAN+rVV10 single point with independent-particle optics (56 atoms, 48 k-points, 24-point k-mesh for the optics, 204 bands, k·p interpolation between the k-points): 40 s on 16 vCPUs (AMD EPYC).", "r²SCAN+rVV10 single point with independent-particle optics (56 atoms, 48 k-points, 1 k-point for the optics, 74 empty bands): 61 s on 16 vCPUs (Intel Xeon).", "Together these used 40 vCPU-minutes."]}}